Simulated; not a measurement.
{"formula": "V2Ru", "space_group": "C2/m", "property": "Mössbauer parameters", "of": {"nucleus": "99Ru"}, "method": {"name": "r²SCAN", "program": "dft", "known_error": "In our tests its isomer shifts missed 11 measured ones by 0.06 mm/s on average, of a range of 1.9."}, "notes": ["The parameters are for atoms at rest. Velocities are for the γ ray of 89.4 keV. The coupling is eQVzz, for the excited level's tabulated quadrupole moment Q of +231 mb (Stone, IAEA, INDC(NDS)-0833, 2021).", "The isomer shift is against Ru metal, from the density at the nucleus by a straight line that is fitted to the measured shifts of 11 sites. Four of those are complex ions, which we calculated in salts of our own choice. We haven't compared this nucleus's calculated couplings with measured ones."], "caution": "The crystal's structure or ground state is in some doubt; see the notes after the results.", "structure": {"cell": {"a": 8.985, "b": 4.183, "c": 5.121, "beta": 124.49}, "sites": [["V", "4i", 0.002, 0, 0.251], ["V", "4i", 0.3384, 0, 0.252], ["Ru", "4i", 0.3255, 0, 0.7454]], "relaxed_in": "r²SCAN", "starting_structure": "a calculated one from the Alexandria database"}, "values": {"sites": {"Ru": {"isomer_shift_mm_per_s": 0.2, "quadrupole_coupling_mm_per_s": 0.2, "Vzz_1e21_V_per_m2": 2.57, "asymmetry": 0.67, "Vzz_axis": "along b"}}}, "ground_state": {"method": "r²SCAN", "program": "dft", "energy_above_hull_meV_per_atom": 47, "magnetic_order": "none"}, "notes_on_the_results": {"notes": ["By Löwdin's projections, Ru's d orbitals hold 7.31 electrons, and dxy + dx²−y² − (dxz + dyz)/2 − dz² is +0.01, with z along the axis of Vzz. These counts move charge from anions to cations, so they compare only between sites with like neighbours, and to about 0.03 electron. A positive imbalance makes Vzz more positive, but uneven p orbitals, which aren't counted, often outweigh it.", "The remaining notes are on the crystal's structure and ground state.", "The crystal lies 47 meV per atom above another structure of this formula, one from OQMD in space group I4/mmm."]}, "run_times": {"this_property": ["r²SCAN single point with electric field gradients, 2 runs (6 atoms): 20 s (2,880 k-points) and 63 s (5,120 k-points) on 16 vCPUs (Intel Xeon).", "r²SCAN single point (6 atoms, 1,152 k-points): 50 s on 4 vCPUs (Intel Xeon).", "Together these used 25 vCPU-minutes."]}}